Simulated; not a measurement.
{"defect": "a vacancy of O", "passivant": "2 La in place of 2 Hf beside it", "place": "5.5 Å into the amorphous HfO₂ from interface 1, amorphous HfO₂ under amorphous SiO₂", "stack": "amorphous HfO₂ on amorphous SiO₂", "series": ["the passivants of one O vacancy (at O189, a vacancy of O) in a stack of amorphous HfO₂ on amorphous SiO₂, by the passivant", "2 La in place of 2 Hf beside it at the O vacancy of amorphous HfO₂ in a stack of amorphous HfO₂ on amorphous SiO₂, by its depth at interface 1, amorphous HfO₂ under amorphous SiO₂"], "model": "The clean cell has 225 atoms and is 11.0 × 11.0 Å in the plane. It repeats 12 Å of amorphous HfO₂ and 12 Å of amorphous SiO₂, with no vacuum. The periodic stack has 12 Å of amorphous HfO₂ and 12 Å of amorphous SiO₂, with two abrupt interfaces and no hydrogen. Both glasses were melted and quenched together, with walls to keep their cations from mixing, on the learned potential NEP89, and then annealed on the learned potential PET-MAD, while a restraint kept the layers from polarising along the normal. This one was chosen from 12 that r²SCAN relaxed, by their energies, gaps, built-in fields and odd coordinations. r²SCAN aged it by keeping whichever of 441 local disturbances lowered it, and relaxed its atoms and its period at a fixed area. It is one model of many possible local structures.", "method": "Plane-wave PAW DFT in our DFT code, with waves that fade out about a cutoff of 510 eV and end at 561, the one k-point (¼, ¼, ¼) and 0.01 eV of Gaussian smearing. The meta-GGA r²SCAN and the screened hybrid HSE06 each relaxed all the atoms, at a fixed lattice. The learned potential PET-MAD, which knows no charge, relaxed 36 starts of the bare defect and 56 with the passivant, and proposed their forms. Rough neutral single points, and then the relaxed states' orbitals, suggested which charges could be stable with the Fermi level between about -0.2 and 5.8 eV on HSE06's scale below. No charge past ±4 was tried, nor past ±2 in a cell that differs from the clean one only by an O atom or an added H. r²SCAN relaxed the likeliest forms, and any that were built by rule, with the charge +2, +1, 0 or −1 when bare and +4, +3, +2, +1, 0, −1, −2, −3 or −4 with the passivant. In each charge that the bare defect or the passivated one held, it also relaxed any new form among the lowest two that another learned potential found from those forms and 32 or more distortions. For the bare and the passivated defect that search had two rounds, whose starts and forms are counted together, repeats included. The second had more and other distortions, and handed up to twice as many forms to r²SCAN. HSE06 relaxed the lowest of them, and further starts. Each charge's lowest state was then solved again with a free spin and a search for lower electronic states. A charge counts only if it stays at the defect, and its periodic images are removed by this study's own solution of Komsa and Pasquarello's model for layered dielectrics. The single points are only of the charges that HSE06 holds. So small a cell can't show a shallow level. A layer's band edges are calculated apart, in the same functional on a k-mesh, and lined up by the potential at its inner atoms. They are the bulk material's, and lack a thin layer's confinement, though a monolayer's are those of the lone sheet. A crystal's have r²SCAN's shift from spin–orbit coupling, which nothing else has, and a glass's lie in the tails of its bands. No energy has vibrations or temperature.", "known_errors": "Against 10 measured activation energies of H₂'s reaction with dangling bonds and of the H's loss, with zero-point terms, HSE06 was 0.35 eV off on average (16% of their size). That missed our marks, but beat predicting no change between like cases. The others' mean misses were: HISS 0.36 eV (17%), r²SCAN 0.39 eV (18%). At the Si and Ge of a channel, its barriers counted from H₂ in the gas were on average 0.33 eV too low (21%), and its energies to free an H atom 0.48 eV too high (18%). Some of the measured barriers count from H₂ dissolved in the oxide, which could move that first error by 0.1 eV (6%) either way. Those are all in Si, SiGe, SiC or SiO₂, and no other material's, passivant's or step's energy was checked. r²SCAN's anharmonic X–H stretches were on average 2.6% from 12 measured ones, some of them on free surfaces. That failed our check, as it did no better between like cases than predicting no change. Against 10 measured levels of dangling bonds at Si and SiC under SiO₂, HSE06 was 0.58 eV off on average (28% of the gap). That failed our check, as it did no better between like cases than predicting no change. On Si its +1/0 levels were on average 0.31 eV too low (28%), and its 0/−1 levels 0.13 eV too high (12%). On SiC those of a C adatom over a second-layer C, which may not be the measured centre, were 2.01 eV too high (62%). Against 46 measured levels of main-group defects in bulk crystals, placed in the middle of such stacks' channels, HSE06 gave a value for 43, and was 0.13 eV off on average (7% of the gap). That missed our marks, but beat predicting no change between like cases. Against 24 measured levels of transition metals placed likewise, HSE06 was 0.18 eV off on average (13% of the gap). That passed our check. Against 9 measured levels in insulators, which are less surely assigned, HSE06 gave a value for 7, and was 0.54 eV off on average (8% of the insulator's calculated gap), mostly too low. That missed our marks, but beat predicting no change between like cases. Against 36 measured valence offsets at insulators, HSE06 was 0.73 eV off on average (36% of their size), mostly too low. That missed our marks, but beat predicting no change between like cases. HSE06's isotropic hyperfine couplings were a median of 22% from 9 measured ones. That missed our marks, but beat predicting no change between like cases. This stack's HSE06 barrier for holes from amorphous HfO₂ into amorphous SiO₂, as a mean over its interfaces, is 0.37 eV (36%) under the median of 2 laboratories' measurements. A 4×4 k-mesh moved r²SCAN's formation energies of seven defects by up to 0.03 eV (about 1%) in a stack on Si that is 12 Å wide, and a Si vacancy's by 0.18 eV (about 5%) in one of 11 Å. The search for forms had one round unless the method says two, and it can miss a lower one, above all in a glass. After one round, a harder search put some charge over 0.1 eV lower in r²SCAN in 18 of 70 random defects, by 0.55 eV on average (19% of those formation energies) and up to 1.3. After two, a third round did so in 8 of 50 others, by 0.47 eV on average (23% of those formation energies) and up to 1.0. A state with fewer than two unpaired electrons had our DFT code's light search for lower electronic states, and its standard one lowered none of 180 such states. In 139 defects, VASP's r²SCAN levels on the same structures differed by 0.02 eV on average (0.8% of the first layer's HSE06 gap). In 73 cases drawn at random, a wider search from another seed found a passivated form over 0.1 eV lower in r²SCAN for 21, by up to 3.44 eV (74% of its binding energy). In 69 cases, VASP's r²SCAN binding energy on the same structures differed by 0.03 eV on average (0.5%).", "notes": ["Bare: No vacancy was annealed. An ionic glass can close up around an ionised one, so charge +2 may reach lower forms, which would raise its levels. In two bulk cells of amorphous IGZO, anneals gained 0.5 to 0.9 eV, though much of that may have been the glass's own ageing.", "With the passivant: In HSE06 these atoms have left their sites in the clean stack, by up to 3.3 Å: in charge 0, −1 and −2, Hf7 and Hf35. The energies and levels of such a charge include that rearrangement.", "With the passivant: In HSE06's charge 0 the stack has rebonded well beyond the defect, and an atom over 5 Å away has moved by over 1 Å. Its energy and levels include that rearrangement.", "With the passivant: A level within about 1 eV of an edge of amorphous HfO₂ may be that of a carrier which the glass traps by itself, beside the defect."], "conventions": "Edges, levels and orbitals count from each functional's own valence edge of amorphous HfO₂, where that layer comes nearest to the bare defect. A built-in field makes that edge vary with depth, which moves any energy that changes the charge. A binding energy is what it takes to remove the passivant, and a reaction energy is negative where passivation gives energy off. A solid element has its r²SCAN structure, a dense k-mesh, and no spin unless it's Cr, Mn, Fe, Co or Ni. A hybrid's energy for a metal is a doubtful zero, as the program often warned there of an unstable state, and its search lowered Co and Ni by 0.1 to 0.3 eV an atom. An energy at an edge or at mid-gap has the Fermi level there in amorphous HfO₂, and each defect in its lowest held charge. Atoms keep their numbers in the clean stack, added ones follow those, and z runs across the layers. Each near atom is at its periodic image nearest the defect, so a bond may cross the cell's edge. An IAO charge is an atom's charge in our DFT code's intrinsic atomic orbitals.", "band_edges_eV": {"HSE06": {"amorphous HfO₂": {"valence": 0.0, "conduction": 5.55}, "amorphous SiO₂": {"valence": -0.74, "conduction": 6.73}}, "HISS": {"amorphous HfO₂": {"valence": 0.0, "conduction": 6.36}, "amorphous SiO₂": {"valence": -0.85, "conduction": 7.69}}, "TASK": {"amorphous HfO₂": {"valence": 0.0, "conduction": 5.32}, "amorphous SiO₂": {"valence": -0.75, "conduction": 7.74}}, "r²SCAN": {"amorphous HfO₂": {"valence": 0.0, "conduction": 4.44}, "amorphous SiO₂": {"valence": -0.66, "conduction": 5.7}}}, "reaction_energy_at_mid-gap_eV": {"exchanging atoms with double hcp La and hcp Hf": {"HSE06": 1.04, "HISS": 1.49, "r²SCAN": 0.63}}, "effect on the gap of amorphous HfO₂": {"bare, it has a deep level in the gap; with the passivant, it has a deep level in the gap": ["HSE06", "HISS", "TASK", "r²SCAN"]}, "lowest_held_charges_as_the_Fermi_level_rises_through_that_gap": {"bare": {"HSE06": ["+2", "+1", "0"], "HISS": ["+2", "+1", "0"], "TASK": ["+2", "+1", "0"], "r²SCAN": ["+2", "+1", "0"]}, "passivated": {"HSE06": ["0", "−1", "−2"], "HISS": ["0", "−1", "−2"], "TASK": ["0", "−1", "−2"], "r²SCAN": ["0", "−1", "−2"]}}, "charge_transition_levels_eV": {"bare": {"+2/+1": {"HSE06": 3.72, "HISS": 4.26, "TASK": 3.23, "r²SCAN": 2.92}, "+1/0": {"HSE06": 4.35, "HISS": 4.97, "TASK": 4.1, "r²SCAN": 3.61}}, "passivated": {"0/−1": {"HSE06": 4.58, "HISS": 5.25, "TASK": 3.77, "r²SCAN": 3.73}, "−1/−2": {"HSE06": 4.75, "HISS": 5.43, "TASK": 4.32, "r²SCAN": 3.94}}}, "agreement_of_the_functionals": {"all_give_the_reaction_with_the_elements_one_sign": true}, "bare_at_mid-gap_in_HSE06": [{"charge": "+2", "net_spin_moment_mu_B": 0, "atoms": [{"atom": "Hf37", "bonds_angstrom": {"O218": 1.916, "O73": 2.031, "O202": 2.054, "O181": 2.071, "O63": 2.103, "O184": 2.585}, "iao_charge": 1.55, "iao_charge_in_the_clean_stack": 1.55}, {"atom": "Hf33", "bonds_angstrom": {"O107": 2.021, "O195": 2.073, "O219": 2.086, "O106": 2.095, "O77": 2.116, "O215": 2.146}, "iao_charge": 1.52, "iao_charge_in_the_clean_stack": 1.56}, {"atom": "Hf7", "bonds_angstrom": {"O224": 2.0, "O108": 2.017, "O202": 2.021, "O219": 2.078, "O211": 2.195, "O184": 2.224}, "iao_charge": 1.48, "iao_charge_in_the_clean_stack": 1.49}], "distances_across_the_defect_angstrom": {"Hf37–Hf7": 3.24, "Hf33–Hf7": 3.79, "Hf37–Hf33": 4.46}, "largest_move_of_a_host_atom_angstrom": {"within 5 Å": 0.38, "beyond": 0.28}, "localised_orbitals": [{"eV": 4.68, "spin": "both", "filling": 0.0, "share_on_the_near_atoms": 0.82, "largest_shares": {"Hf37": 0.27, "Hf7": 0.17, "O202": 0.06, "O184": 0.06}}], "included_correction_for_periodic_images_eV": 0.04}], "passivated_in_HSE06": [{"charge": "0", "net_spin_moment_mu_B": 0, "atoms": [{"atom": "La226", "bonds_angstrom": {"O218": 2.153, "O63": 2.332, "O202": 2.409, "O181": 2.505, "O73": 2.535, "O184": 2.535, "O186": 3.06, "La227": 3.898}, "iao_charge": 1.12}, {"atom": "La227", "bonds_angstrom": {"O107": 2.366, "O215": 2.384, "O77": 2.432, "O195": 2.461, "O106": 2.48, "O224": 2.485, "O219": 2.516, "La226": 3.898}, "iao_charge": 1.06}, {"atom": "Hf7", "bonds_angstrom": {"O194": 1.991, "O106": 2.02, "O186": 2.04, "O219": 2.04, "O202": 2.05, "O221": 2.318}, "iao_charge": 1.43, "iao_charge_in_the_clean_stack": 1.49}, {"atom": "Hf3", "bonds_angstrom": {"O78": 1.979, "O79": 1.996, "O80": 2.004, "O120": 2.049, "O210": 2.191, "O114": 2.674}, "iao_charge": 1.57, "iao_charge_in_the_clean_stack": 1.56}, {"atom": "O109", "bonds_angstrom": {"Hf20": 1.986, "Hf30": 2.009}, "bond_angles_degrees": [139.4], "iao_charge": -0.78, "iao_charge_in_the_clean_stack": -0.81}, {"atom": "O108", "bonds_angstrom": {"Hf35": 1.905, "Hf2": 1.992}, "bond_angles_degrees": [149.3], "iao_charge": -0.74, "iao_charge_in_the_clean_stack": -0.73}, {"atom": "O184", "bonds_angstrom": {"Hf9": 2.064, "Hf35": 2.098, "Hf13": 2.429, "La226": 2.535}, "bond_angles_degrees": [85.6, 92.4, 98.6, 115.0, 129.0, 138.2], "iao_charge": -0.78, "iao_charge_in_the_clean_stack": -0.79}, {"atom": "O211", "bonds_angstrom": {"Hf26": 2.103, "Hf2": 2.14, "Hf17": 2.204, "Hf29": 2.266}, "bond_angles_degrees": [88.3, 91.2, 97.8, 108.0, 111.0, 145.3], "iao_charge": -0.76, "iao_charge_in_the_clean_stack": -0.8}], "new_bonds_angstrom": {"Hf2–O101": 2.42, "Hf3–O210": 2.19, "Hf7–O106": 2.02, "Hf7–O186": 2.04, "Hf7–O194": 1.99, "Hf7–O221": 2.32, "Hf13–O70": 2.13, "Hf14–O171": 2.12, "Hf15–O115": 2.23, "Hf16–O65": 2.26, "Hf17–O97": 2.21, "Hf22–O216": 2.29, "Hf29–O211": 2.27, "Hf35–O184": 2.1, "Hf38–O73": 2.27, "Hf38–O103": 2.5, "Hf39–O105": 2.58, "O63–La226": 2.33, "O73–La226": 2.53, "O77–La227": 2.43, "O106–La227": 2.48, "O107–La227": 2.37, "O181–La226": 2.5, "O184–La226": 2.54, "O186–La226": 3.06, "O195–La227": 2.46, "O202–La226": 2.41, "O215–La227": 2.38, "O218–La226": 2.15, "O219–La227": 2.52, "O224–La227": 2.48, "La226–La227": 3.9}, "broken_bonds_angstrom": {"Hf3–O109": 3.09, "Hf7–O108": 4.73, "Hf7–O184": 5.07, "Hf7–O211": 3.22, "Hf7–O224": 4.54, "Hf10–O220": 3.06, "Hf11–O65": 3.48, "Hf14–O198": 2.95, "Hf15–O63": 3.11, "Hf17–O194": 3.58, "Hf18–O84": 3.33, "Hf20–O106": 3.15, "Hf27–O70": 3.22, "Hf34–O86": 3.22, "Hf35–O43": 3.51, "Hf35–O171": 3.37, "Hf38–O109": 3.19}, "largest_move_of_a_host_atom_angstrom": {"within 5 Å": 3.36, "beyond": 1.13}, "localised_orbitals": [{"eV": 5.43, "spin": "both", "filling": 0.0, "share_on_the_near_atoms": 0.75, "largest_shares": {"La226": 0.17, "La227": 0.17, "Hf7": 0.06, "O106": 0.06}}], "included_correction_for_periodic_images_eV": 0.0, "near_atoms_angstrom": {"La226": [-0.16, -0.74, -1.81], "La227": [-0.12, 1.0, 1.68], "O224": [1.86, -0.44, 1.28], "O107": [-2.28, 0.4, 0.92], "O202": [1.13, 1.28, -2.06], "O219": [1.31, 2.51, 0.26], "O106": [-1.28, 2.64, 0.22], "O73": [-2.65, -0.39, -1.47], "O184": [2.1, -1.8, -1.35], "Hf7": [0.04, 2.84, -1.3], "O119": [-2.04, -2.25, 1.33], "O186": [-1.56, 1.96, -2.19], "O181": [-1.41, -2.81, -1.17], "Hf35": [3.36, -0.69, -0.09], "O77": [-1.07, -0.64, 3.2], "O215": [1.58, 1.42, 3.3], "O63": [-0.79, 0.17, -3.86], "Hf6": [-3.06, -0.67, 2.46], "O218": [0.51, -1.82, -3.54], "O195": [-1.14, 2.4, 3.44], "O108": [4.18, 0.54, -1.29], "Hf9": [2.52, -3.68, -0.63], "O79": [4.28, 0.33, 1.48], "Hf17": [2.91, 3.65, 0.26], "Hf26": [2.3, 2.16, -3.52], "O211": [3.22, 2.97, -1.82], "O221": [0.29, 3.26, -3.56], "O80": [-3.81, 1.21, 2.99], "Hf13": [2.17, -2.82, -3.55], "O194": [0.02, 4.82, -1.51], "O120": [-4.79, 1.7, 0.2], "Hf10": [0.93, 3.09, 4.18], "Hf20": [-2.08, 4.22, 2.83], "O109": [-3.51, 4.04, 1.47], "O78": [4.19, 3.25, 1.75], "Hf2": [5.21, 2.22, -1.58], "O210": [4.3, 1.2, 3.87], "Hf3": [5.48, 1.79, 2.12], "Hf30": [-4.37, 5.12, 0.01], "Hf29": [4.11, 4.97, -2.39], "O114": [5.43, 3.78, 3.9]}}, {"charge": "−1", "net_spin_moment_mu_B": 1, "atoms": [{"atom": "La226", "bonds_angstrom": {"O218": 2.201, "O202": 2.41, "O181": 2.487, "O184": 2.489, "O73": 2.521, "O63": 2.568, "La227": 3.69}, "iao_charge": 1.02}, {"atom": "La227", "bonds_angstrom": {"O107": 2.331, "O215": 2.409, "O77": 2.462, "O219": 2.493, "O195": 2.509, "O224": 2.526, "O106": 2.551, "La226": 3.69}, "iao_charge": 0.93}, {"atom": "Hf7", "bonds_angstrom": {"O219": 2.029, "O194": 2.038, "O202": 2.046, "O186": 2.062, "O106": 2.135, "O221": 2.371}, "iao_charge": 1.33, "iao_charge_in_the_clean_stack": 1.49}, {"atom": "Hf3", "bonds_angstrom": {"O78": 1.98, "O80": 1.988, "O79": 1.991, "O120": 2.042, "O210": 2.233, "O114": 2.701}, "iao_charge": 1.57, "iao_charge_in_the_clean_stack": 1.56}, {"atom": "O109", "bonds_angstrom": {"Hf20": 2.004, "Hf30": 2.012}, "bond_angles_degrees": [133.2], "iao_charge": -0.79, "iao_charge_in_the_clean_stack": -0.81}, {"atom": "O108", "bonds_angstrom": {"Hf35": 1.897, "Hf2": 1.981}, "bond_angles_degrees": [150.7], "iao_charge": -0.72, "iao_charge_in_the_clean_stack": -0.73}, {"atom": "O184", "bonds_angstrom": {"Hf9": 2.063, "Hf35": 2.104, "Hf13": 2.39, "La226": 2.489}, "bond_angles_degrees": [87.5, 95.2, 98.8, 111.9, 123.9, 141.1], "iao_charge": -0.77, "iao_charge_in_the_clean_stack": -0.79}, {"atom": "O211", "bonds_angstrom": {"Hf26": 2.123, "Hf2": 2.171, "Hf17": 2.173, "Hf29": 2.304}, "bond_angles_degrees": [87.9, 90.6, 99.0, 108.5, 109.6, 145.7], "iao_charge": -0.77, "iao_charge_in_the_clean_stack": -0.8}], "new_bonds_angstrom": {"Hf2–O101": 2.39, "Hf3–O210": 2.23, "Hf7–O106": 2.14, "Hf7–O186": 2.06, "Hf7–O194": 2.04, "Hf7–O221": 2.37, "Hf13–O70": 2.15, "Hf14–O171": 2.12, "Hf17–O97": 2.22, "Hf27–O105": 2.81, "Hf29–O211": 2.3, "Hf35–O184": 2.1, "Hf38–O73": 2.3, "O63–La226": 2.57, "O73–La226": 2.52, "O77–La227": 2.46, "O106–La227": 2.55, "O107–La227": 2.33, "O181–La226": 2.49, "O184–La226": 2.49, "O195–La227": 2.51, "O202–La226": 2.41, "O215–La227": 2.41, "O218–La226": 2.2, "O219–La227": 2.49, "O224–La227": 2.53, "La226–La227": 3.69}, "broken_bonds_angstrom": {"Hf3–O109": 2.91, "Hf7–O108": 4.63, "Hf7–O184": 4.97, "Hf7–O211": 3.21, "Hf7–O224": 4.43, "Hf10–O220": 3.17, "Hf11–O65": 3.14, "Hf17–O194": 3.34, "Hf18–O84": 3.4, "Hf27–O70": 3.25, "Hf34–O86": 3.17, "Hf35–O43": 3.45, "Hf35–O171": 3.3, "Hf38–O109": 3.02}, "largest_move_of_a_host_atom_angstrom": {"within 5 Å": 3.14, "beyond": 0.8}, "hirshfeld_spins": {"Hf7": 0.23, "La226": 0.22, "La227": 0.2, "Hf38": 0.1}, "hyperfine_couplings_MHz": [{"atom": "La226", "isotope": "La-139", "isotropic": 205.7, "principal_values": [168.3, 175.8, 272.8]}, {"atom": "La227", "isotope": "La-139", "isotropic": 165.7, "principal_values": [138.5, 139.8, 218.8]}, {"atom": "Hf7", "isotope": "Hf-177", "isotropic": 63.1, "principal_values": [51.5, 53.7, 84.0]}, {"atom": "O106", "isotope": "O-17", "isotropic": -6.1, "principal_values": [-20.8, 1.2, 1.2]}], "localised_orbitals": [{"eV": 3.76, "spin": "up", "filling": 1.0, "share_on_the_near_atoms": 0.86, "largest_shares": {"Hf7": 0.19, "La226": 0.18, "La227": 0.16, "O106": 0.08}}, {"eV": 5.66, "spin": "down", "filling": 0.0, "share_on_the_near_atoms": 0.65, "largest_shares": {"Hf7": 0.13, "La226": 0.11, "La227": 0.11, "Hf38": 0.08}}], "included_correction_for_periodic_images_eV": -0.04}, {"charge": "−2", "net_spin_moment_mu_B": 0, "atoms": [{"atom": "La226", "bonds_angstrom": {"O218": 2.217, "O202": 2.456, "O181": 2.463, "O73": 2.497, "O184": 2.519, "O63": 2.629, "La227": 3.631}, "iao_charge": 1.0}, {"atom": "La227", "bonds_angstrom": {"O107": 2.318, "O215": 2.435, "O77": 2.471, "O219": 2.489, "O195": 2.499, "O224": 2.539, "O106": 2.633, "La226": 3.631}, "iao_charge": 0.86}, {"atom": "Hf7", "bonds_angstrom": {"O202": 1.982, "O219": 2.007, "O186": 2.086, "O194": 2.1, "O221": 2.422, "O106": 2.576}, "iao_charge": 1.16, "iao_charge_in_the_clean_stack": 1.49}, {"atom": "O108", "bonds_angstrom": {"Hf35": 1.899, "Hf2": 1.987}, "bond_angles_degrees": [148.4], "iao_charge": -0.73, "iao_charge_in_the_clean_stack": -0.73}, {"atom": "O184", "bonds_angstrom": {"Hf9": 2.061, "Hf35": 2.122, "Hf13": 2.358, "La226": 2.519}, "bond_angles_degrees": [88.2, 95.3, 98.9, 111.6, 122.8, 141.4], "iao_charge": -0.77, "iao_charge_in_the_clean_stack": -0.79}, {"atom": "O211", "bonds_angstrom": {"Hf26": 2.122, "Hf17": 2.179, "Hf2": 2.193, "Hf29": 2.309}, "bond_angles_degrees": [88.2, 90.0, 98.7, 107.4, 111.7, 145.0], "iao_charge": -0.78, "iao_charge_in_the_clean_stack": -0.8}, {"atom": "O224", "bonds_angstrom": {"Hf35": 2.039, "Hf1": 2.099, "La227": 2.539}, "bond_angles_degrees": [99.4, 100.8, 140.9], "iao_charge": -0.8, "iao_charge_in_the_clean_stack": -0.78}, {"atom": "Hf10", "bonds_angstrom": {"O179": 1.924, "O215": 1.984, "O91": 2.042, "O177": 2.045, "O195": 2.228}, "iao_charge": 1.58, "iao_charge_in_the_clean_stack": 1.6}], "new_bonds_angstrom": {"Hf2–O101": 2.34, "Hf3–O210": 2.28, "Hf7–O106": 2.58, "Hf7–O186": 2.09, "Hf7–O194": 2.1, "Hf7–O221": 2.42, "Hf13–O70": 2.16, "Hf14–O171": 2.13, "Hf17–O97": 2.21, "Hf27–O105": 2.79, "Hf29–O211": 2.31, "Hf35–O184": 2.12, "Hf38–O73": 2.36, "O63–La226": 2.63, "O73–La226": 2.5, "O77–La227": 2.47, "O106–La227": 2.63, "O107–La227": 2.32, "O181–La226": 2.46, "O184–La226": 2.52, "O195–La227": 2.5, "O202–La226": 2.46, "O215–La227": 2.44, "O218–La226": 2.22, "O219–La227": 2.49, "O224–La227": 2.54, "La226–La227": 3.63}, "broken_bonds_angstrom": {"Hf7–O108": 4.58, "Hf7–O184": 4.88, "Hf7–O211": 3.17, "Hf7–O224": 4.35, "Hf10–O220": 3.25, "Hf11–O65": 3.15, "Hf17–O194": 3.38, "Hf18–O84": 3.39, "Hf27–O70": 3.31, "Hf31–O85": 2.85, "Hf34–O86": 3.17, "Hf35–O43": 3.43, "Hf35–O171": 3.26, "Hf38–O109": 3.07}, "largest_move_of_a_host_atom_angstrom": {"within 5 Å": 3.04, "beyond": 0.8}, "localised_orbitals": [{"eV": 4.04, "spin": "both", "filling": 1.0, "share_on_the_near_atoms": 0.84, "largest_shares": {"Hf7": 0.27, "Hf38": 0.14, "La227": 0.12, "La226": 0.12}}], "included_correction_for_periodic_images_eV": -0.08}], "higher_forms_with_the_passivant": {"charge 0": {"r²SCAN": [{"eV_higher": 0.25, "net_spin_moment_mu_B": 0, "new_bonds_angstrom": {"Hf2–O101": 2.62, "Hf7–O106": 2.01, "Hf7–O186": 2.07, "Hf7–O194": 1.96, "Hf7–O221": 2.3, "Hf13–O70": 2.2, "Hf14–O171": 2.31, "Hf17–O97": 2.27, "Hf29–O211": 2.3, "Hf38–O73": 2.2, "Hf38–O103": 2.54, "O63–La226": 2.67, "O73–La226": 2.64, "O77–La227": 2.42, "O106–La227": 2.48, "O107–La227": 2.43, "O181–La226": 2.52, "O184–La226": 2.34, "O195–La227": 2.43, "O202–La226": 2.36, "O215–La227": 2.35, "O218–La226": 2.15, "O219–La227": 2.46, "O224–La227": 2.87, "La226–La227": 3.8}, "broken_bonds_angstrom": {"Hf7–O108": 4.68, "Hf7–O184": 5.16, "Hf7–O211": 3.09, "Hf7–O224": 4.73, "Hf11–O65": 3.14, "Hf17–O194": 3.31, "Hf18–O84": 3.39, "Hf20–O106": 3.24, "Hf27–O70": 3.15, "Hf34–O86": 2.94, "Hf38–O109": 3.13}}, {"eV_higher": 0.91, "net_spin_moment_mu_B": 0, "new_bonds_angstrom": {"O63–La226": 2.44, "O73–La226": 2.22, "O77–La227": 2.37, "O106–La227": 2.45, "O107–La226": 2.99, "O107–La227": 2.3, "O181–La226": 2.36, "O184–La226": 2.94, "O186–La226": 2.68, "O195–La227": 2.41, "O202–La226": 2.39, "O215–La227": 2.34, "O218–La226": 2.3, "O219–La227": 2.31}}]}, "charge −1": {"r²SCAN": [{"eV_higher": 0.15, "net_spin_moment_mu_B": 1, "new_bonds_angstrom": {"Hf2–O101": 2.54, "Hf7–O106": 2.13, "Hf7–O186": 2.06, "Hf7–O194": 2.01, "Hf7–O221": 2.39, "Hf13–O70": 2.2, "Hf14–O171": 2.29, "Hf17–O97": 2.25, "Hf27–O105": 2.8, "Hf29–O211": 2.3, "Hf38–O73": 2.24, "Hf38–O103": 2.74, "O63–La226": 2.72, "O73–La226": 2.65, "O77–La227": 2.46, "O106–La227": 2.57, "O107–La227": 2.39, "O181–La226": 2.54, "O184–La226": 2.38, "O195–La227": 2.53, "O202–La226": 2.38, "O215–La227": 2.38, "O218–La226": 2.21, "O219–La227": 2.45, "O224–La227": 2.87, "La226–La227": 3.66}, "broken_bonds_angstrom": {"Hf7–O108": 4.66, "Hf7–O184": 5.08, "Hf7–O211": 3.15, "Hf7–O224": 4.64, "Hf10–O220": 2.93, "Hf11–O65": 3.12, "Hf17–O194": 3.32, "Hf18–O84": 3.4, "Hf20–O106": 2.86, "Hf27–O70": 3.23, "Hf31–O85": 2.86, "Hf34–O86": 2.95, "Hf38–O109": 3.07}}, {"eV_higher": 0.77, "net_spin_moment_mu_B": 1, "new_bonds_angstrom": {"O63–La226": 2.49, "O73–La226": 2.26, "O77–La227": 2.4, "O106–La227": 2.51, "O107–La227": 2.31, "O181–La226": 2.33, "O184–La226": 2.87, "O186–La226": 2.8, "O195–La227": 2.52, "O202–La226": 2.41, "O215–La227": 2.37, "O218–La226": 2.28, "O219–La227": 2.28, "O224–La227": 3.08}}]}, "charge −2": {"HSE06": [{"eV_higher": 0.09, "net_spin_moment_mu_B": 0, "new_bonds_angstrom": {"Hf2–O101": 2.41, "Hf7–O106": 2.73, "Hf7–O186": 2.09, "Hf7–O194": 2.07, "Hf7–O221": 2.41, "Hf13–O70": 2.2, "Hf14–O171": 2.27, "Hf17–O97": 2.22, "Hf29–O211": 2.28, "Hf38–O73": 2.34, "O63–La226": 2.7, "O73–La226": 2.6, "O77–La227": 2.47, "O106–La227": 2.64, "O107–La227": 2.35, "O181–La226": 2.5, "O184–La226": 2.4, "O195–La227": 2.52, "O202–La226": 2.43, "O215–La227": 2.39, "O218–La226": 2.21, "O219–La227": 2.45, "O224–La227": 2.87, "La226–La227": 3.68}, "broken_bonds_angstrom": {"Hf7–O108": 4.58, "Hf7–O184": 4.95, "Hf7–O211": 3.1, "Hf7–O224": 4.55, "Hf10–O220": 3.1, "Hf11–O65": 3.18, "Hf17–O194": 3.41, "Hf18–O84": 3.38, "Hf27–O70": 3.25, "Hf31–O85": 2.87, "Hf34–O86": 3.03, "Hf38–O109": 3.15}}], "r²SCAN": [{"eV_higher": 0.08, "net_spin_moment_mu_B": 0, "new_bonds_angstrom": {"Hf2–O101": 2.43, "Hf7–O106": 2.67, "Hf7–O186": 2.09, "Hf7–O194": 2.07, "Hf7–O221": 2.41, "Hf13–O70": 2.2, "Hf14–O171": 2.28, "Hf17–O97": 2.22, "Hf27–O105": 2.82, "Hf29–O211": 2.29, "Hf38–O73": 2.33, "O63–La226": 2.75, "O73–La226": 2.62, "O77–La227": 2.48, "O106–La227": 2.68, "O107–La227": 2.36, "O181–La226": 2.51, "O184–La226": 2.41, "O195–La227": 2.54, "O202–La226": 2.43, "O215–La227": 2.4, "O218–La226": 2.22, "O219–La227": 2.45, "O224–La227": 2.83, "La226–La227": 3.62}, "broken_bonds_angstrom": {"Hf7–O108": 4.59, "Hf7–O184": 4.97, "Hf7–O211": 3.1, "Hf7–O224": 4.55, "Hf10–O220": 3.09, "Hf11–O65": 3.18, "Hf17–O194": 3.4, "Hf18–O84": 3.4, "Hf27–O70": 3.26, "Hf31–O85": 2.9, "Hf34–O86": 3.02, "Hf38–O109": 3.12}}, {"eV_higher": 1.3, "net_spin_moment_mu_B": 0, "new_bonds_angstrom": {"O63–La226": 2.51, "O73–La226": 2.29, "O77–La227": 2.43, "O106–La227": 2.61, "O107–La227": 2.35, "O181–La226": 2.33, "O184–La226": 2.83, "O186–La226": 2.84, "O195–La227": 2.7, "O202–La226": 2.43, "O215–La227": 2.38, "O218–La226": 2.29, "O219–La227": 2.26, "O224–La227": 2.88}}]}}, "charges_tried_and_not_held_with_the_passivant": {"r²SCAN": {"+4": "a hole lay in the stack's own filled states, wholly or in part", "+3": "a hole lay in the stack's own filled states, wholly or in part", "+2": "the charge or a change of bonds went elsewhere in the stack", "+1": "a hole lay in the stack's own filled states, wholly or in part", "−3": "an electron lay in the stack's own empty states, wholly or in part", "−4": "an electron lay in the stack's own empty states, wholly or in part"}}, "run_times": ["r²SCAN relaxation in our DFT code, 12 runs (224 to 225 atoms): 72 to 264 s each on 16 vCPUs (AMD EPYC).", "search of the defect's forms with the learned potential PET-MAD, 4 runs (224 atoms): 157 to 306 s each on 16 vCPUs (AMD EPYC, Intel Xeon).", "r²SCAN single point with a search for lower states in our DFT code, 4 runs (224 to 225 atoms): 203 to 454 s each on 16 vCPUs (AMD EPYC).", "r²SCAN rough single points on the proposed forms in our DFT code, 7 runs (224 atoms): 51 to 193 s each on 16 vCPUs (AMD EPYC, AMD EPYC 9755).", "relaxations with a learned potential, and not DFT, 12 runs (224 atoms): 7 to 19 s each on one shared H100.", "HSE06 relaxation in our DFT code (225 atoms): 633 s on 16 vCPUs (AMD EPYC).", "HSE06 single point with a search for lower states in our DFT code, 4 runs (224 to 225 atoms): 48 to 54 s each on one H200.", "HSE06 relaxation in our DFT code, 5 runs (224 atoms): 21 to 44 s each on one H100.", "HSE06 relaxation in our DFT code, 3 runs (224 atoms): 20 to 87 s each on one H200.", "HISS single point with a search for lower states in our DFT code, 4 runs (224 to 225 atoms): 70 to 88 s each on one H200.", "TASK single point with a search for lower states in our DFT code, 3 runs (224 atoms): 20 to 40 s each on one H200.", "TASK single point with a search for lower states in our DFT code (225 atoms): 191 s on 16 vCPUs (AMD EPYC).", "r²SCAN relaxation in our DFT code, 41 runs (224 to 225 atoms): 13 to 51 s each on one H100.", "r²SCAN single point with a search for lower states in our DFT code, 6 runs (224 atoms): 15 to 24 s each on one H100.", "HSE06 single point with a search for lower states in our DFT code, 3 runs (224 atoms): 48 to 59 s each on one H100.", "HISS single point with a search for lower states in our DFT code, 3 runs (224 atoms): 61 to 77 s each on one H100.", "TASK single point with a search for lower states in our DFT code, 3 runs (224 atoms): 16 to 23 s each on one H100."]}